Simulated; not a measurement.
{"formula": "Ca2Pt6B", "space_group": "Fm-3m", "property": "orbital make-up of the electronic states", "method": {"name": "r²SCAN, with Löwdin's projections of the states", "program": "our DFT code", "known_error": "In our tests on 61 crystals, our DFT code and VASP agreed within 0.05 eV on a centre and 1 point on a share nine times in ten, but another choice of orbitals often changes a share by 10 to 60% of itself, and typically moves a centre by 0.1 eV, or by 0.3 for an early metal's d and 0.7 for a metal's p."}, "notes": ["Our DFT code projects the states on free atoms' orbitals, made orthogonal by Löwdin's method, and our own script averages over energy, so counts and shares are approximate.", "A shell's centre is the mean energy of the middle 80% of its filled states, over all its element's atoms, and its marks are the means around their 10% and 90% points. Its count includes its share of the bonds, so a formally empty shell has one too.", "Energies are from the Fermi level, and states are counted down to −12 eV, or −17 for B 2p. A shell may have gaps between its marks, so its centre is a mean and needn't be a level. Weight in a distant band can pull a mark far out, and the centre too.", "Densities of states are of both spins, and are converged to about 5%, except beside narrow peaks and in dips. Those at the Fermi level are averaged over about 0.1 eV, so beside a steep edge they take in its tail.", "The rest of the states lies in shells that aren't named, such as most elements' outer s, or in no orbital, as between the atoms. Most metals' empty p shells aren't projected on, so their neighbours' counts and shares take in part of that weight.", "The empty d shell of Ca is projected on for the shares, and not for the counts.", "The d shell of Ca is wide enough to take in part of the neighbours' states, so its weight at the Fermi level can be too high.", "These states are calculated without spin–orbit coupling, which would split Pt 5d."], "structure": {"cell": {"a": 8.307}, "sites": [["Ca", "8c", 0.25, 0.25, 0.25], ["Pt", "24e", 0.2573, 0, 0], ["B", "4a", 0, 0, 0]], "relaxed_in": "r²SCAN", "starting_structure": "a calculated one from the Alexandria database"}, "values": {"filled_shells": {"Pt 5d": {"electrons_per_atom": 9.1, "centre_eV": -2.96, "lower_mark_eV": -5.1, "upper_mark_eV": -1.0}, "B 2p": {"electrons_per_atom": 2.6, "centre_eV": -5.15, "lower_mark_eV": -7.0, "upper_mark_eV": -1.2}}, "states_at_the_fermi_level_per_eV_per_atom": 0.45, "mean_states_per_eV_per_atom_in_ranges_from_the_fermi_level": {"−1.5 to 0 eV": 0.73, "−0.3 to 0 eV": 0.74, "0 to 0.3 eV": 0.24, "0 to 1.5 eV": 0.23}, "shares_at_the_fermi_level_percent": {"Pt 5d": 79, "Ca 3d": 5, "B 2p": 3, "the rest": 13}, "states_at_the_fermi_level_per_eV_per_atom_of_its_element": {"Ca 3d": 0.1, "Pt 5d": 0.53, "B 2p": 0.12}}, "ground_state": {"method": "r²SCAN", "program": "our DFT code", "energy_above_hull_meV_per_atom": 22, "magnetic_order": "none"}, "notes_on_the_results": {"notes": ["Within 1.5 eV of the Fermi level the density of states, per eV and atom and averaged over about 0.1 eV, is highest (1.20) at the lower end of that range. Within 1.5 eV of the Fermi level it is lowest (0.031) at +0.85 eV."]}, "run_times": {"this_property": ["Our DFT code, r²SCAN single point with density of states, 2 runs (9 atoms, 8×8×8 k-mesh, 14×14×14 k-mesh for the density of states): 24 to 28 s each on 4 vCPUs (AMD EPYC).", "Of these, the runs added for the analysis of the shells (methods run: r²SCAN) used 96 vCPU-seconds.", "Of these, the runs added for the analysis of the Fermi level (methods run: r²SCAN) used 1.9 vCPU-minutes.", "A calculation may also rest on runs that weren't added for it."]}}